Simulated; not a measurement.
{"formula": "Y2Te3", "space_group": "C2/m", "property": "lattice thermal conductivity", "of": {"temperature_K": 300}, "method": {"name": "the phonons' Boltzmann equation with three-phonon, four-phonon and isotope scattering, and wave-like tunnelling between branches, on forces from r²SCAN+rVV10", "program": "The DFT code, phono3py 4.13 and FourPhonon 1.3, with our own scripts for the force constants", "known_error": "In our test of r²SCAN near 300 K on 44 crystals that are bonded in three dimensions, it lay typically 13% above single crystals' measured values and 50% above polycrystals', and one in ten was off by a factor of 2."}, "notes": ["The conductivity is a mean over directions, for the perfect lattice as it is at 0 K, whether or not that survives to this temperature.", "The force constants were fitted to the forces in 142 randomly displaced supercells, with Born charges found by perturbation theory with r²SCAN.", "The strongest bonds set the cubic forces' share, which says little of a loosely held atom.", "The carriers' medians are weighted by the heat that each mode carries, and that of the free path needn't be the product of the other two. These medians follow whichever modes still carry the heat, so more scattering can raise them.", "Branches are counted from the lowest at each wavevector.", "The phonons' mesh has 810 wavevectors, and a listed mode's share of the heat is that of all its equivalent wavevectors together. The modes nearest Γ also stand for the longer waves that the mesh misses, so their shares, and those of the lowest frequencies, depend on the mesh.", "Tunnelling between branches is in the conductivity, and is left out of the shares of the heat and of the medians.", "An element's sites are numbered in the order in which the structure lists them.", "Wavevectors q are in the reciprocal axes of the conventional cell.", "The values leave out spin–orbit coupling.", "The remaining notes are on the crystal's structure and ground state.", "Without spin–orbit coupling, a narrow gap in r²SCAN+rVV10 of a compound of Sb, Te, Hg or Tl can be too wide as well as too narrow.", "With spin–orbit coupling a gap in r²SCAN+rVV10 is usually too narrow, so it needn't be nearer the real one than the gap without."], "values": {"conductivity_W_per_m_K": 3.2, "conductivity_by_axis_W_per_m_K": {"a": 3.6, "b": 3.3, "c": 3.1}, "principal_conductivities_W_per_m_K": [2.8, 3.3, 3.6], "isotopically_pure_conductivity_W_per_m_K": 3.3, "conductivity_in_100_nm_grains_W_per_m_K": 2.0, "conductivity_by_axis_within_one_100_nm_grain_W_per_m_K": {"a": 2.3, "b": 2.0, "c": 1.9}, "frequency_below_which_heat_is_carried_in_100_nm_grains_cm-1": {"50%": 44, "90%": 123}, "percent_of_heat_by_the_lowest_three_branches_in_100_nm_grains": 61, "lattice_thermal_diffusivity_mm2_per_s": 2.8, "isochoric_heat_capacity_MJ_per_m3_K": 1.17, "heat_carriers": {"median_free_path_nm": 52, "median_speed_km_per_s": 1.7, "median_lifetime_ps": 24, "percent_of_heat_capacity_that_carries_half_the_heat": 1.3}, "frequency_below_which_heat_is_carried_cm-1": {"50%": 34, "90%": 103}, "percent_of_heat_by_frequency_cm-1": {"0 to 20": 26, "20 to 40": 37, "40 to 60": 16, "60 to 80": 8, "80 to 100": 3, "100 to 120": 4, "120 to 140": 2, "over 140": 4}, "percent_of_heat_by_branch": {"1": 31, "2": 21, "3": 23, "4": 2, "5": 1, "6": 3, "7 to 30": 19}, "modes_that_carry_the_most_heat": [{"branch": 1, "at": "q = (0, 1/5, 0)", "equivalent_wavevectors": 2, "frequency_cm-1": 9, "speed_km_per_s": 1.8, "lifetime_ps": 470, "percent_of_heat": 2.8}, {"branch": 3, "at": "q = (1/9, 0, 0)", "equivalent_wavevectors": 2, "frequency_cm-1": 18, "speed_km_per_s": 3.4, "lifetime_ps": 140, "percent_of_heat": 2.7}, {"branch": 2, "at": "q = (1/9, 0, −1/9)", "equivalent_wavevectors": 2, "frequency_cm-1": 12, "speed_km_per_s": 1.8, "lifetime_ps": 400, "percent_of_heat": 2.4}, {"branch": 3, "at": "q = (0, 0, 1/9)", "equivalent_wavevectors": 2, "frequency_cm-1": 17, "speed_km_per_s": 3.3, "lifetime_ps": 120, "percent_of_heat": 2.3}, {"branch": 1, "at": "q = (0, 1/5, 1/9)", "equivalent_wavevectors": 4, "frequency_cm-1": 14, "speed_km_per_s": 1.9, "lifetime_ps": 190, "percent_of_heat": 2.0}, {"branch": 1, "at": "q = (1/9, 0, −1/9)", "equivalent_wavevectors": 2, "frequency_cm-1": 11, "speed_km_per_s": 1.8, "lifetime_ps": 330, "percent_of_heat": 1.9}, {"branch": 3, "at": "q = (0, 1/5, 0)", "equivalent_wavevectors": 2, "frequency_cm-1": 19, "speed_km_per_s": 3.6, "lifetime_ps": 74, "percent_of_heat": 1.7}, {"branch": 1, "at": "q = (1/9, 1/5, 0)", "equivalent_wavevectors": 4, "frequency_cm-1": 14, "speed_km_per_s": 1.9, "lifetime_ps": 140, "percent_of_heat": 1.6}], "heat_capacity_weighted_anharmonic_linewidth_percent_of_frequency": 1.0, "cubic_forces_at_classical_thermal_displacements_percent_of_harmonic": 19, "four_phonon_percent_of_heat_carrying_phonons_scattering": 5, "tunnelling_percent_of_conductivity": 4}, "structure": {"cell": {"a": 7.514, "b": 13.009, "c": 7.502, "beta": 109.52}, "sites": [["Y", "2a", 0, 0, 0], ["Y", "2d", 0, 0.5, 0.5], ["Y", "4g", 0, 0.334, 0], ["Te", "4i", 0.2488, 0, 0.7458], ["Te", "8j", 0.2493, 0.3335, 0.7486]], "relaxed_in": "r²SCAN+rVV10", "starting_structure": "a calculated one from the Alexandria database"}, "ground_state": {"method": "r²SCAN+rVV10", "program": "dft", "energy_above_hull_meV_per_atom": 0, "magnetic_order": "none"}, "notes_on_the_results": {"notes": ["The direction of the lowest principal value lies 16° from the normal to a and b.", "The conductivity would be 6% higher without four-phonon scattering, and unchanged in the relaxation-time approximation.", "Our own correction for the longest sound waves, which phono3py's mesh samples poorly, gives 11% of the conductivity.", "The grains' walls are taken to scatter every phonon. The conductivity in grains includes 0.12 W/(m K) of tunnelling, which was calculated again with the walls' scattering added to the modes' widths. The values by axis within one grain include tunnelling.", "Tunnelling isn't calculated again for the mean values without four-phonon scattering and with one isotope of each element, but is held at 0.12 W/(m K).", "By the fitted force constants, the lowest optical mode at Γ is 59 cm⁻¹, with 68% of its kinetic energy on Te (49% on Te2 and 19% on Te1) and 32% on Y (19% on Y1); and the lowest mode of the waves that double the cell, at q = (1/2, 1/2, 1/2), is 35 cm⁻¹, with 66% of its kinetic energy on Te (48% on Te2 and 18% on Te1) and 34% on Y (16% on Y1 and 11% on Y2). Under 40 cm⁻¹ the fit can be off by tens of cm⁻¹, and can hide a weak instability. A mode can be low because its atoms are heavy, so these shares needn't show which atom is held most loosely.", "A separate calculation of its harmonic spectrum, by frozen waves, found no imaginary mode at its own wavevectors."]}, "run_times": {"this_property": ["Drawing of randomly displaced supercells: 1 s on 4 vCPUs (Intel Xeon).", "r²SCAN+rVV10 single point, 146 runs: from 7 s (30 atoms, 6 k-points) to 39 s (50 atoms, 12 k-points) on 16 vCPUs, summing to 35 min.", "r²SCAN DFPT permittivity and Born charges with their ground state (10 atoms, 40 k-points, 192-point k-mesh for the density and further k-points of its own for the field's response): 89 s on 16 vCPUs (AMD EPYC).", "phono3py and FourPhonon, phonon Boltzmann transport with three-phonon scattering and randomly sampled four-phonon processes, after a fit of force constants to given forces (10 atoms, 810 three-phonon q-points): 5.4 min on 16 vCPUs (Intel Xeon).", "Together these used 11 vCPU-hours."]}}